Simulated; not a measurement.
{"series": "addition to dangling bonds, as the crystal changes (reaction: C₂H₄(g) → C₂H₄*; face: (001)-2×1; cover of the other sites: none; site: the two atoms of one dimer)", "what_changes": "the crystal", "about": "These values are gathered from the members' own records, and the series may have further members that aren't given here. A pair of members is compared in the methods that have both. The methods disagree on it if two put it in opposite orders, each by more than any stated margin, and it's otherwise too close to tell if one is within that margin. Signs are counted likewise. A percentage is null where the mean size is within the margin. Agreement between methods doesn't show that they're right.", "quantities": [{"quantity": "the barrier from the lowest earlier minimum on the surface to the saddle, in eV", "methods_and_checks": ["Plane-wave PAW DFT on slabs in the DFT code, with no zero-point terms. A learned potential proposed the structures, r²SCAN+rVV10 converged them, and any other method is a single point on those. This sort of step missed our check against measurements. Against the measured activation energy of acetylene's sticking on Si(001), with zero-point terms added and the lowest of our mechanisms, r²SCAN+rVV10 was 0.50 eV too low (311% of its size). On the same structures the error was 0.48 eV (302%) in HSE06-D3(BJ), 0.41 eV (255%) in rev-vdW-DF2, 0.01 eV (6%) in RPBE. An apparent activation energy of sticking is only a rough measure of the saddle's energy from the gas. RPBE has no dispersion term, so can put a state that dispersion binds, as it does a large adsorbed molecule, far too high. The methods' agreement is therefore also counted without it."], "members": [{"member": "Ge, at the two atoms of one dimer (bare Ge and bare Ge)", "r²SCAN+rVV10": 0.31, "HSE06-D3(BJ)": 0.37, "rev-vdW-DF2": 0.32, "RPBE": 0.27}, {"member": "Si, at the two atoms of one dimer (bare Si and bare Si)", "r²SCAN+rVV10": 0.07, "HSE06-D3(BJ)": 0.1, "rev-vdW-DF2": 0.09, "RPBE": 0.04}], "agreement": {"margin": 0.03, "all methods but RPBE": {"on_each_member's_sign": {"agree": 2, "disagree": 0}, "on_each_pair's_order": {"agree": 1, "disagree": 0}}, "all methods": {"on_each_member's_sign": {"agree": 2, "disagree": 0}, "on_each_pair's_order": {"agree": 1, "disagree": 0}}, "HSE06-D3(BJ) against r²SCAN+rVV10": {"on_each_member's_sign": {"agree": 2, "disagree": 0}, "on_each_pair's_order": {"agree": 1, "disagree": 0}, "mean_difference": 0.045, "mean_absolute_difference_as_percent_of_the_mean_size": 23.7, "mean_absolute_difference_in_changes_between_members_as_percent_of_their_mean_size": 12.5}, "rev-vdW-DF2 against r²SCAN+rVV10": {"on_each_member's_sign": {"agree": 2, "disagree": 0}, "on_each_pair's_order": {"agree": 1, "disagree": 0}, "mean_difference": 0.015, "mean_absolute_difference_as_percent_of_the_mean_size": 7.9, "mean_absolute_difference_in_changes_between_members_as_percent_of_their_mean_size": 4.2}, "RPBE against r²SCAN+rVV10": {"on_each_member's_sign": {"agree": 2, "disagree": 0}, "on_each_pair's_order": {"agree": 1, "disagree": 0}, "mean_difference": -0.035, "mean_absolute_difference_as_percent_of_the_mean_size": 18.4, "mean_absolute_difference_in_changes_between_members_as_percent_of_their_mean_size": 4.2}}}, {"quantity": "the largest rise on the whole way from the reactants to the products, any desorption included, in eV", "methods_and_checks": ["Plane-wave PAW DFT on slabs in the DFT code, with no zero-point terms. A learned potential proposed the structures, r²SCAN+rVV10 converged them, and any other method is a single point on those. This sort of step missed our check against measurements. Against the measured activation energy of acetylene's sticking on Si(001), with zero-point terms added and the lowest of our mechanisms, r²SCAN+rVV10 was 0.50 eV too low (311% of its size). On the same structures the error was 0.48 eV (302%) in HSE06-D3(BJ), 0.41 eV (255%) in rev-vdW-DF2, 0.01 eV (6%) in RPBE. An apparent activation energy of sticking is only a rough measure of the saddle's energy from the gas. RPBE has no dispersion term, so can put a state that dispersion binds, as it does a large adsorbed molecule, far too high. The methods' agreement is therefore also counted without it."], "members": [{"member": "Ge, at the two atoms of one dimer (bare Ge and bare Ge)", "r²SCAN+rVV10": 0.31, "HSE06-D3(BJ)": 0.37, "rev-vdW-DF2": 0.32, "RPBE": 0.27}, {"member": "Si, at the two atoms of one dimer (bare Si and bare Si)", "r²SCAN+rVV10": 0.07, "HSE06-D3(BJ)": 0.1, "rev-vdW-DF2": 0.09, "RPBE": 0.04}], "agreement": {"margin": 0.03, "all methods but RPBE": {"on_each_member's_sign": {"agree": 2, "disagree": 0}, "on_each_pair's_order": {"agree": 1, "disagree": 0}}, "all methods": {"on_each_member's_sign": {"agree": 2, "disagree": 0}, "on_each_pair's_order": {"agree": 1, "disagree": 0}}, "HSE06-D3(BJ) against r²SCAN+rVV10": {"on_each_member's_sign": {"agree": 2, "disagree": 0}, "on_each_pair's_order": {"agree": 1, "disagree": 0}, "mean_difference": 0.045, "mean_absolute_difference_as_percent_of_the_mean_size": 23.7, "mean_absolute_difference_in_changes_between_members_as_percent_of_their_mean_size": 12.5}, "rev-vdW-DF2 against r²SCAN+rVV10": {"on_each_member's_sign": {"agree": 2, "disagree": 0}, "on_each_pair's_order": {"agree": 1, "disagree": 0}, "mean_difference": 0.015, "mean_absolute_difference_as_percent_of_the_mean_size": 7.9, "mean_absolute_difference_in_changes_between_members_as_percent_of_their_mean_size": 4.2}, "RPBE against r²SCAN+rVV10": {"on_each_member's_sign": {"agree": 2, "disagree": 0}, "on_each_pair's_order": {"agree": 1, "disagree": 0}, "mean_difference": -0.035, "mean_absolute_difference_as_percent_of_the_mean_size": 18.4, "mean_absolute_difference_in_changes_between_members_as_percent_of_their_mean_size": 4.2}}}, {"quantity": "the saddle's energy from the gas, in eV", "methods_and_checks": ["Plane-wave PAW DFT on slabs in the DFT code, with no zero-point terms. A learned potential proposed the structures, r²SCAN+rVV10 converged them, and any other method is a single point on those. This sort of step missed our check against measurements. Against the measured activation energy of acetylene's sticking on Si(001), with zero-point terms added and the lowest of our mechanisms, r²SCAN+rVV10 was 0.50 eV too low (311% of its size). On the same structures the error was 0.48 eV (302%) in HSE06-D3(BJ), 0.41 eV (255%) in rev-vdW-DF2, 0.01 eV (6%) in RPBE. An apparent activation energy of sticking is only a rough measure of the saddle's energy from the gas. RPBE has no dispersion term, so can put a state that dispersion binds, as it does a large adsorbed molecule, far too high. The methods' agreement is therefore also counted without it."], "members": [{"member": "Ge, at the two atoms of one dimer (bare Ge and bare Ge)", "r²SCAN+rVV10": -0.44, "HSE06-D3(BJ)": -0.37, "rev-vdW-DF2": -0.26, "RPBE": 0.21}, {"member": "Si, at the two atoms of one dimer (bare Si and bare Si)", "r²SCAN+rVV10": -0.79, "HSE06-D3(BJ)": -0.77, "rev-vdW-DF2": -0.66, "RPBE": -0.16}], "agreement": {"margin": 0.03, "all methods but RPBE": {"on_each_member's_sign": {"agree": 2, "disagree": 0}, "on_each_pair's_order": {"agree": 1, "disagree": 0}}, "all methods": {"on_each_member's_sign": {"agree": 1, "disagree": 1}, "on_each_pair's_order": {"agree": 1, "disagree": 0}}, "HSE06-D3(BJ) against r²SCAN+rVV10": {"on_each_member's_sign": {"agree": 2, "disagree": 0}, "on_each_pair's_order": {"agree": 1, "disagree": 0}, "mean_difference": 0.045, "mean_absolute_difference_as_percent_of_the_mean_size": 7.3, "mean_absolute_difference_in_changes_between_members_as_percent_of_their_mean_size": 14.3}, "rev-vdW-DF2 against r²SCAN+rVV10": {"on_each_member's_sign": {"agree": 2, "disagree": 0}, "on_each_pair's_order": {"agree": 1, "disagree": 0}, "mean_difference": 0.155, "mean_absolute_difference_as_percent_of_the_mean_size": 25.2, "mean_absolute_difference_in_changes_between_members_as_percent_of_their_mean_size": 14.3}, "RPBE against r²SCAN+rVV10": {"on_each_member's_sign": {"agree": 1, "disagree": 1}, "on_each_pair's_order": {"agree": 1, "disagree": 0}, "mean_difference": 0.64, "mean_absolute_difference_as_percent_of_the_mean_size": 104.1, "mean_absolute_difference_in_changes_between_members_as_percent_of_their_mean_size": 5.7}}}, {"quantity": "the adsorption energy, in eV", "methods_and_checks": ["Plane-wave PAW DFT on slabs in the DFT code, with no zero-point terms. A learned potential proposed the structures, r²SCAN+rVV10 converged them, and any other method is a single point on those. This sort of step missed our check against measurements. Against the measured activation energy of acetylene's sticking on Si(001), with zero-point terms added and the lowest of our mechanisms, r²SCAN+rVV10 was 0.50 eV too low (311% of its size). On the same structures the error was 0.48 eV (302%) in HSE06-D3(BJ), 0.41 eV (255%) in rev-vdW-DF2, 0.01 eV (6%) in RPBE. An apparent activation energy of sticking is only a rough measure of the saddle's energy from the gas. RPBE has no dispersion term, so can put a state that dispersion binds, as it does a large adsorbed molecule, far too high. The methods' agreement is therefore also counted without it."], "members": [{"member": "Ge, at the two atoms of one dimer (bare Ge and bare Ge)", "r²SCAN+rVV10": -0.74, "HSE06-D3(BJ)": -0.73, "rev-vdW-DF2": -0.58, "RPBE": -0.06}, {"member": "Si, at the two atoms of one dimer (bare Si and bare Si)", "r²SCAN+rVV10": -0.86, "HSE06-D3(BJ)": -0.87, "rev-vdW-DF2": -0.74, "RPBE": -0.2}], "agreement": {"margin": 0.03, "all methods but RPBE": {"on_each_member's_sign": {"agree": 2, "disagree": 0}, "on_each_pair's_order": {"agree": 1, "disagree": 0}}, "all methods": {"on_each_member's_sign": {"agree": 2, "disagree": 0}, "on_each_pair's_order": {"agree": 1, "disagree": 0}}, "HSE06-D3(BJ) against r²SCAN+rVV10": {"on_each_member's_sign": {"agree": 2, "disagree": 0}, "on_each_pair's_order": {"agree": 1, "disagree": 0}, "mean_difference": 0.0, "mean_absolute_difference_as_percent_of_the_mean_size": 1.3, "mean_absolute_difference_in_changes_between_members_as_percent_of_their_mean_size": 16.7}, "rev-vdW-DF2 against r²SCAN+rVV10": {"on_each_member's_sign": {"agree": 2, "disagree": 0}, "on_each_pair's_order": {"agree": 1, "disagree": 0}, "mean_difference": 0.14, "mean_absolute_difference_as_percent_of_the_mean_size": 17.5, "mean_absolute_difference_in_changes_between_members_as_percent_of_their_mean_size": 33.3}, "RPBE against r²SCAN+rVV10": {"on_each_member's_sign": {"agree": 2, "disagree": 0}, "on_each_pair's_order": {"agree": 1, "disagree": 0}, "mean_difference": 0.67, "mean_absolute_difference_as_percent_of_the_mean_size": 83.8, "mean_absolute_difference_in_changes_between_members_as_percent_of_their_mean_size": 16.7}}}, {"quantity": "the reaction energy, in eV", "methods_and_checks": ["Plane-wave PAW DFT on slabs in the DFT code, with no zero-point terms. A learned potential proposed the structures, r²SCAN+rVV10 converged them, and any other method is a single point on those. This sort of step missed our check against measurements. Against the measured activation energy of acetylene's sticking on Si(001), with zero-point terms added and the lowest of our mechanisms, r²SCAN+rVV10 was 0.50 eV too low (311% of its size). On the same structures the error was 0.48 eV (302%) in HSE06-D3(BJ), 0.41 eV (255%) in rev-vdW-DF2, 0.01 eV (6%) in RPBE. An apparent activation energy of sticking is only a rough measure of the saddle's energy from the gas. RPBE has no dispersion term, so can put a state that dispersion binds, as it does a large adsorbed molecule, far too high. The methods' agreement is therefore also counted without it."], "members": [{"member": "Ge, at the two atoms of one dimer (bare Ge and bare Ge)", "r²SCAN+rVV10": -1.42, "HSE06-D3(BJ)": -1.43, "rev-vdW-DF2": -1.03, "RPBE": -0.55}, {"member": "Si, at the two atoms of one dimer (bare Si and bare Si)", "r²SCAN+rVV10": -2.34, "HSE06-D3(BJ)": -2.36, "rev-vdW-DF2": -2.07, "RPBE": -1.59}], "agreement": {"margin": 0.03, "all methods but RPBE": {"on_each_member's_sign": {"agree": 2, "disagree": 0}, "on_each_pair's_order": {"agree": 1, "disagree": 0}}, "all methods": {"on_each_member's_sign": {"agree": 2, "disagree": 0}, "on_each_pair's_order": {"agree": 1, "disagree": 0}}, "HSE06-D3(BJ) against r²SCAN+rVV10": {"on_each_member's_sign": {"agree": 2, "disagree": 0}, "on_each_pair's_order": {"agree": 1, "disagree": 0}, "mean_difference": -0.015, "mean_absolute_difference_as_percent_of_the_mean_size": 0.8, "mean_absolute_difference_in_changes_between_members_as_percent_of_their_mean_size": 1.1}, "rev-vdW-DF2 against r²SCAN+rVV10": {"on_each_member's_sign": {"agree": 2, "disagree": 0}, "on_each_pair's_order": {"agree": 1, "disagree": 0}, "mean_difference": 0.33, "mean_absolute_difference_as_percent_of_the_mean_size": 17.6, "mean_absolute_difference_in_changes_between_members_as_percent_of_their_mean_size": 13.0}, "RPBE against r²SCAN+rVV10": {"on_each_member's_sign": {"agree": 2, "disagree": 0}, "on_each_pair's_order": {"agree": 1, "disagree": 0}, "mean_difference": 0.81, "mean_absolute_difference_as_percent_of_the_mean_size": 43.1, "mean_absolute_difference_in_changes_between_members_as_percent_of_their_mean_size": 13.0}}}]}